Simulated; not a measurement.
{"formula": "Li2SrThSe4", "space_group": "P2/m", "property": "orbital make-up of the electronic states", "method": {"name": "r²SCAN+rVV10, with Löwdin's projections of the states", "program": "our DFT code", "known_error": "In our tests on 61 crystals, our DFT code and VASP agreed within 0.05 eV on a centre and 1 point on a share nine times in ten, but another choice of orbitals often changes a share by 10 to 60% of itself, and typically moves a centre by 0.1 eV, or by 0.3 for an early metal's d and 0.7 for a metal's p."}, "notes": ["Our DFT code projects the states on free atoms' orbitals, made orthogonal by Löwdin's method, and our own script averages over energy, so counts and shares are approximate.", "A shell's centre is the mean energy of the middle 80% of its filled states, over all its element's atoms, and its marks are the means around their 10% and 90% points. Its count includes its share of the bonds, so a formally empty shell has one too.", "Energies are from the valence-band top, and states are counted down to −12 eV, or −17 for Th 6d and Se 4p. A shell may have gaps between its marks, so its centre is a mean and needn't be a level. Weight in a distant band can pull a mark far out, and the centre too.", "The shares of the highest filled and the lowest empty state are means over any states that are degenerate with them. Those within 0.3 eV can differ, since a flatter band nearby can outweigh that state.", "In reality the 5f states of Th are much changed by spin–orbit coupling and by correlation, which are left out, so their figures are only a rough guide.", "The rest of the states lies in shells that aren't named, such as most elements' outer s, or in no orbital, as between the atoms. Most metals' empty p shells aren't projected on, so their neighbours' counts and shares take in part of that weight.", "The empty d shell of Sr is projected on for the shares, and not for the counts.", "The d shells of Sr and Th are wide enough to take in part of the neighbours' states, so their weight in the filled states can be too high.", "The f shell of Th is empty in the free atom, so its count is mixed in from other states, and its weight in the filled states depends much on the projection.", "r²SCAN puts the empty f levels of Th too low, so their share of the lowest empty states can be too high.", "These states are calculated without spin–orbit coupling, which would split Se 4p, Th 5f and Th 6d.", "The remaining notes are on the crystal's structure and ground state.", "The gap in r²SCAN+rVV10 is typically 20 to 30% too narrow, by our tests."], "values": {"filled_shells": {"Th 6d": {"electrons_per_atom": 2.3, "centre_eV": null, "lower_mark_eV": null, "upper_mark_eV": -1.1}, "Th 5f": {"electrons_per_atom": 0.6, "centre_eV": -1.11, "lower_mark_eV": -3.9, "upper_mark_eV": -0.4}, "Se 4p": {"electrons_per_atom": 4.9, "centre_eV": -1.57, "lower_mark_eV": -2.9, "upper_mark_eV": -0.5}}, "shares_within_0.3_eV_of_the_valence_band_top_percent": {"Se 4p": 89, "Th 5f": 4, "Th 6d": 2, "Sr 4d": 2, "the rest": 3}, "shares_within_0.3_eV_of_the_conduction_band_bottom_percent": {"Th 6d": 71, "Se 4p": 9, "Sr 4d": 6, "Th 5f": 5, "the rest": 8}, "shares_of_the_highest_filled_state_percent": {"Se 4p": 88, "Th 5f": 9, "the rest": 3}, "shares_of_the_lowest_empty_state_percent": {"Th 6d": 73, "Sr 4d": 12, "Se 4p": 8, "the rest": 8}}, "structure": {"cell": {"a": 6.883, "b": 4.263, "c": 7.371, "beta": 110.11}, "sites": [["Li", "1a", 0, 0, 0], ["Li", "1f", 0, 0.5, 0.5], ["Sr", "1e", 0.5, 0.5, 0], ["Th", "1g", 0.5, 0, 0.5], ["Se", "2m", 0.2394, 0, 0.7316], ["Se", "2n", 0.2396, 0.5, 0.2612]], "relaxed_in": "r²SCAN+rVV10", "starting_structure": "a calculated one from the Alexandria database"}, "ground_state": {"method": "r²SCAN+rVV10", "program": "our DFT code", "energy_above_hull_meV_per_atom": 62, "magnetic_order": "none"}, "notes_on_the_results": {"notes": ["Part of Th 6d lies far down, among the s bands, which pull its lower mark down to −11.4 eV, and can pull its centre too, which comes out at −3.13 eV, so neither is given as a value."]}, "run_times": {"this_property": ["Our DFT code, r²SCAN+rVV10 single point with density of states, 2 runs (8 atoms, 96 k-points, 936-point k-mesh for the density of states): 28 to 39 s each on 16 vCPUs (Intel Xeon).", "Of these, the runs added for the analysis of the shells (methods run: r²SCAN+rVV10) used 7.5 vCPU-minutes.", "Of these, the runs added for the analysis of the band edges (methods run: r²SCAN+rVV10) used 10 vCPU-minutes.", "A calculation may also rest on runs that weren't added for it."]}}